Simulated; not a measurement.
{"formula": "GeS2", "space_group": "Fdd2", "property": "point defect", "of": {"defect": "interstitial S"}, "method": {"name": "HSE06 supercell at one k-point, with the atoms held where r²SCAN+rVV10 left them after a search in PBEsol, and corrected for its size", "program": "VASP 6.6.1, with our DFT code for the band gap and the permittivities, and pydefect 0.10.1 for the correction"}, "notes": ["Charges from +2 to −2 were calculated, in a supercell of 54 atoms whose images lie 11.8 Å apart. There, at one mean-value k-point, away from Γ, VASP relaxed 19 defect structures with PBEsol, and then, with r²SCAN+rVV10, the best at each charge that the defect held. A relaxation stops, often at its first step in the second functional, once it is predicted to gain under 4 meV more in the first or 8 meV in the second, and that gain is counted. One that runs out of steps may have up to 50 meV left. The size correction (after Kumagai and Oba) uses a static permittivity of 5.3 to 8.5 by axis.", "VASP then ran HSE06 on six of the defect's structures and on the perfect cell, with the atoms held. Those are the states that were stable in r²SCAN or might become so, and the hybrid hasn't tested any other charge. The valence-band top is the perfect cell's highest level, moved by r²SCAN's step from its k-point to the true top, and the gap of 3.5 eV is HSE06's by our DFT code.", "Only its likeliest places were calculated, so a lower one may have been missed. Only the nearest neighbours are listed, so longer bonds may be left out.", "The remaining notes are on the crystal's structure and ground state.", "The gap in r²SCAN+rVV10 is typically 20 to 30% too narrow, by our tests."], "caution": "Some of these results are doubtful; see the notes after them.", "structure": {"cell": {"a": 11.762, "b": 22.524, "c": 6.885}, "sites": [["Ge", "8a", 0, 0, 0], ["Ge", "16b", 0.1243, 0.1124, 0.2664], ["S", "16b", 0.0497, 0.4258, 0.3032], ["S", "16b", 0.0595, 0.3716, 0.8175], ["S", "16b", 0.0908, 0.2712, 0.4115]], "relaxed_in": "r²SCAN+rVV10", "starting_structure": "a calculated one from the Materials Project"}, "values": {"host_band_gap_eV": 3.53, "stable_charges": null, "transition_levels": [{"charges": "+2/0", "above_valence_band_eV": 0.85, "below_conduction_band_eV": 2.68}, {"charges": "0/-2", "above_valence_band_eV": null, "below_conduction_band_eV": null}]}, "ground_state": {"method": "r²SCAN+rVV10", "program": "our DFT code", "energy_above_hull_meV_per_atom": 6, "magnetic_order": "none"}, "notes_on_the_results": {"notes": ["From another starting structure this defect rearranged the whole cell, so a lower form exists, its energies are upper limits, and its levels may be wrong.", "The study in r²SCAN has these doubts. At a charge of −2, but for the move of the conduction-band bottom to HSE06's, electrons are bound hardly more deeply than in the perfect crystal, if at all, and may lie on the host. So that charge isn't counted. Whether a charge more negative than 0 is stable isn't known, since that turns on an energy that this method can't give. The hybrid ran only on its structures, so a level beside a charge of −2 isn't settled here either.", "As the Fermi level rises through the gap, the defect's charge seems to go from +2 to 0, then −2. (+2/0) lies 0.85 eV above the valence-band top and 2.68 eV below the conduction-band bottom. It takes more than one electron at once (negative U), and there the charge +1 lies 0.15 eV higher. (0/−2) isn't settled, and came out 3.00 eV above the valence-band top and 0.52 eV below the conduction-band bottom. It takes more than one electron at once (negative U), and there the charge −1 lies 0.56 eV higher.", "Counting from the valence-band top, the study from r²SCAN+rVV10's energies, in the same gap, has (+2/+1) at 0.84 eV; (+1/0) at 0.84 eV; (0/−2) at 2.86 eV. Not all of that study's levels are settled.", "At a charge of −2, it has 1 S at 2.06 Å and 1 Ge at 2.37 Å, and one S atom has moved 0.9 Å towards it. At a charge of 0, it has 1 S at 2.02 Å and 1 Ge at 2.21 Å, and one S atom has moved 1.0 Å away from it. At a charge of +2, it has 2 S at 2.08 to 2.13 Å.", "At a charge of +2 and −2 at least one starting structure didn't settle, or rearranged the whole cell, and is left out.", "HSE06 often makes so wide a gap too narrow, by a few tenths of an eV or, in the widest, by over 2 eV, so levels may lie further from one edge or both than is given, and one just inside the true gap may be missed.", "The remaining notes are on the crystal's structure and ground state.", "The crystal's relaxation began in space group Pc with 36 atoms in the primitive cell, and ended within 0.03 Å of the higher symmetry of space group Fdd2.", "The crystal lies 6 meV per atom above another structure of this formula, a measured one (COD 1528803) in space group I-42d."], "on_the_method": {"known_error": "This sort of defect wasn't checked systematically, but donors' levels deeper than 0.1 eV were 0.3 eV from measured ones on average, and anion vacancies' 0.5 eV."}}, "run_times": {"this_property": ["Our DFT code, r²SCAN single point, 2 runs (18 atoms): 14 s (20 k-points) and 30 s (96 k-points) on 4 vCPUs (AMD EPYC).", "Our DFT code, r²SCAN single point with band energies, 2 runs (18 atoms, 20 k-points): 13 s (bands at 37 k-points) and 17 s (bands at 55 k-points) on 16 vCPUs (AMD EPYC).", "Our DFT code, r²SCAN single point with band energies (18 atoms, 20 k-points, bands at 20 k-points): 24 s on 4 vCPUs (AMD EPYC).", "Our DFT code, HSE06 single point with band energies (18 atoms, 20 k-points, bands at 6 k-points): 32 min on 16 vCPUs (AMD EPYC).", "Our DFT code, r²SCAN single point with band energies (18 atoms, 63 k-points, bands at 4 k-points): 20 s on 4 vCPUs (AMD EPYC).", "Our DFT code, r²SCAN DFPT Γ-point phonons, permittivity and Born charges with their ground state (18 atoms, 32 k-points, further k-points of its own for the field's response): 71 s on 16 vCPUs (AMD EPYC).", "pydefect, finite-size charge corrections, 28 runs: 2 to 3 s each on 4 vCPUs, summing to 60 s.", "Its runs, timed or not, include those on the perfect crystal, and the semilocal search for the defect's structures."]}}